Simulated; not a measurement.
{"formula": "La6MnGe2S14", "space_group": "P3", "property": "electric field gradients and quadrupole couplings", "method": {"name": "r²SCAN", "program": "dft", "known_error": "In our tests on 74 crystals, none a known magnet or with a U, 83 quadrupole couplings lay typically 10% from the measured ones, but small ones can be far off, and in four salts with nearly degenerate d orbitals Fe's Mössbauer splittings were mostly 1.6 to 3 times too large."}, "notes": ["The gradients are for atoms at rest. Vzz is the tensor's principal value of largest size. A coupling is the size of eQVzz/h, for the isotope's tabulated quadrupole moment Q (Stone, IAEA, INDC(NDS)-0833, 2021). A site's number counts its element's sites in the structure's order.", "The gradients are those of the magnetic state, whose order, uneven filling of the orbitals or slight distortion can give a site a gradient or an asymmetry that the structure's symmetry forbids. Where it makes a site's atoms differ, the largest is given. An NQR line leaves out the hyperfine field of that order, which would split it.", "The remaining notes are on the crystal's structure and ground state.", "r²SCAN can choose the wrong magnetic order, or give one to a crystal that really has none."], "caution": "Some of these results are doubtful; see the notes after them.", "structure": {"cell": {"a": 10.392, "c": 5.843}, "sites": [["La", "3d", 0.1245, 0.3567, 0], ["La", "3d", 0.3563, 0.2307, 0.5061], ["Mn", "1a", 0, 0, 0.2395], ["Ge", "1b", "1/3", "2/3", 0.5827], ["Ge", "1c", "2/3", "1/3", 0.0909], ["S", "1b", "1/3", "2/3", 0.2103], ["S", "1c", "2/3", "1/3", 0.7178], ["S", "3d", 0.0864, 0.2436, 0.4753], ["S", "3d", 0.1089, 0.5883, 0.732], ["S", "3d", 0.2435, 0.1595, 0], ["S", "3d", 0.5216, 0.1084, 0.2381]], "relaxed_in": "r²SCAN", "starting_structure": "a guess, made by putting other elements into another crystal's structure, and relaxing or resizing it with learned potentials"}, "values": {"sites": {"La1": {"Vzz_1e21_V_per_m2": -9.32, "asymmetry": 0.95, "isotope": "139La", "quadrupole_coupling_size_MHz": 46.4, "highest_NQR_line_MHz": 8.98}, "La2": {"Vzz_1e21_V_per_m2": 8.01, "asymmetry": 0.89, "isotope": "139La", "quadrupole_coupling_size_MHz": 39.9, "highest_NQR_line_MHz": 7.82}, "Mn": {"Vzz_1e21_V_per_m2": 0.046, "asymmetry": 0.01, "Vzz_axis": "along c", "isotope": "55Mn", "quadrupole_coupling_size_MHz": 0.364, "highest_NQR_line_MHz": 0.109}, "Ge1": {"Vzz_1e21_V_per_m2": -2.84, "asymmetry": 0.0, "isotope": "73Ge", "quadrupole_coupling_size_MHz": 13.5, "highest_NQR_line_MHz": 2.25}, "Ge2": {"Vzz_1e21_V_per_m2": -2.17, "asymmetry": 0.0, "isotope": "73Ge", "quadrupole_coupling_size_MHz": 10.3, "highest_NQR_line_MHz": 1.72}, "S1": {"Vzz_1e21_V_per_m2": 13.8, "asymmetry": 0.0, "isotope": "33S", "quadrupole_coupling_size_MHz": 23.2, "highest_NQR_line_MHz": 11.6}, "S2": {"Vzz_1e21_V_per_m2": 13.4, "asymmetry": 0.0, "isotope": "33S", "quadrupole_coupling_size_MHz": 22.5, "highest_NQR_line_MHz": 11.3}, "S3": {"Vzz_1e21_V_per_m2": 2.83, "asymmetry": 0.36, "isotope": "33S", "quadrupole_coupling_size_MHz": 4.75, "highest_NQR_line_MHz": 2.43}, "S4": {"Vzz_1e21_V_per_m2": 13.7, "asymmetry": 0.09, "isotope": "33S", "quadrupole_coupling_size_MHz": 22.9, "highest_NQR_line_MHz": 11.5}, "S5": {"Vzz_1e21_V_per_m2": 3.1, "asymmetry": 0.32, "isotope": "33S", "quadrupole_coupling_size_MHz": 5.19, "highest_NQR_line_MHz": 2.64}, "S6": {"Vzz_1e21_V_per_m2": 13.7, "asymmetry": 0.06, "isotope": "33S", "quadrupole_coupling_size_MHz": 22.9, "highest_NQR_line_MHz": 11.5}}}, "ground_state": {"method": "r²SCAN", "program": "dft", "energy_above_hull_meV_per_atom": 0, "magnetic_order": "antiferromagnetic"}, "notes_on_the_results": {"notes": ["By Löwdin's projections, Mn's d orbitals hold 5.34 electrons, and dxy + dx²−y² − (dxz + dyz)/2 − dz² is −0.01, with z along the axis of Vzz. These counts move charge from anions to cations, so they compare only between sites with like neighbours, and to about 0.03 electron. A positive imbalance makes Vzz more positive, but uneven p orbitals, which aren't counted, often outweigh it.", "Where the asymmetry is near 1, Vzz's sign and axis say little.", "The remaining notes are on the crystal's structure and ground state.", "Without a U, the gap in r²SCAN of a compound with moments on an open d shell can be several times too narrow."]}, "run_times": {"this_property": ["r²SCAN single point with electric field gradients (46 atoms, 64 k-points, spin-polarised): 8.9 min on 16 vCPUs (AMD EPYC).", "r²SCAN single point (46 atoms, 64 k-points, spin-polarised): 17 min on 16 vCPUs (AMD EPYC).", "Together these used 6.9 vCPU-hours."]}}